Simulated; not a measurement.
{"material": "amorphous SiO₂/largely crystalline HfO₂ with an oxide layer of 75% Dy and 25% Ta", "family": "dipole layers between amorphous silica and largely crystalline hafnia", "design": {"dopant": "Dy", "codopant": "Ta", "share": 25}, "added_cations_1e14_per_cm2": {"Dy": 5.44, "Ta": 1.81}, "method": "Learned potentials made this structure. NEP89 quenched the two films, and PET-MAD relaxed them, and then, with every mass set to 25 u, melted the middle of the stack at 5000 K, held it at 3200 K for 4.5 ps, cooled it to 1400 K in 9 ps and then to 100 K, and relaxed it. r²SCAN in our DFT code at 500 eV (PAW, Γ point, dipole correction) then relaxed it for up to 12 steps, towards 0.12 eV/Å. Atoms tagged 0 stayed where the potentials put them, and those tagged 2 moved as one body. The undoped stacks' and crystalline oxides' values were calculated beforehand in our DFT code, with the same PAW files. A threshold shift is the vacuum step of a blank, which is the same stack with a layer of HfO₂, less this stack's. The learned potential is poor for open 4f shells, so it melted Y in place of Dy, and only the DFT relaxation tells the two apart. There Dy is trivalent, with its 4f electrons held in the core, so their levels are left out of the gap.", "check_against_measurements": "This method missed its check: for six elements, differences between mean shifts were 0.32 V off, where 0.25 was allowed and predicting no change gives 0.44. That supports a large change's direction, and not its size. The other quantities are unchecked. Measured with Dy alone, in other stacks: about −0.25 V from a 1 nm cap, of which an unknown share reached the interface (Van Elshocht et al., Journal of Vacuum Science and Technology B 27, 209, 2009).", "limits": "There is no silicon channel, gate metal or fixed charge, and the layer was put at the interface by hand. The potentials have no explicit long-range electrostatics. PET-MAD's energies favour large dipoles more than r²SCAN's do, so it probably exaggerates differences between layers. The slab's free faces can set its gap. The melt's height is fixed by an assumed volume for each oxide, which the added thickness mostly repeats.", "note": "This is one small glass. Its step scatters from glass to glass by 0.6 to 1.2 V, depending on the layer, so only the mean of many is a prediction. A state's shares are as our DFT code divides it among the atoms, and another division would give other shares.", "caution": "Some of these results are doubtful; see the notes after them.", "zero_of_the_shifts": "The blank only adds HfO₂ to HfO₂, which should shift nothing, yet its vacuum step lies 0.26 ± 0.05 V from that of the stack with no layer, for an unknown cause. So the zero of these shifts is unsure by about that much, and those from the blank were mostly more negative than the measured ones.", "threshold_shift_of_all_cells_V": {"mean": -0.302, "standard_error": 0.072, "cells": 127, "mean_from_the_stack_with_no_layer": -0.039}, "r2SCAN": {"vacuum_step_hafnia_less_silica_eV": -1.476, "slab_gap_eV": 4.143, "highest_filled_state_shares": {"O": 0.95, "Si": 0.03, "Hf": 0.01, "Dy": 0.01, "Ta": 0.0}, "lowest_empty_state_shares": {"O": 0.4, "Si": 0.0, "Hf": 0.59, "Dy": 0.0, "Ta": 0.0}, "threshold_shift_V": -0.024, "largest_force_left_eV_per_angstrom": 0.11, "dopants": {"Dy": {"effective_coordination_number": 5.42, "oxygen_bond_angstrom": 2.268, "share_of_its_oxygens_on_Si": 0.54, "share_of_its_oxygens_on_Hf": 0.31}, "Ta": {"effective_coordination_number": 4.4, "oxygen_bond_angstrom": 1.901, "share_of_its_oxygens_on_Si": 0.22, "share_of_its_oxygens_on_Hf": 0.22}}, "Si_O_Si_bridges": 41, "oxygens_on_one_Si": 14, "O_O_bonds": 0}, "structure_from_the_learned_potentials": {"cell_angstrom": [10.5, 10.5, 29.0], "elements": "O Si O O O O Si O O O Si O O O Si O O Si O Si O Si O O O Si O Si Si O Si Si O O O O Si O O O O O Si O O O O O Si Si Si Si O O O O O O O O Si O O Si Si Si O O Si O Si O O Hf O Hf Hf Hf Hf O Hf O Hf Hf O O Hf O Hf O Hf O Hf O O Hf O O O Hf O Hf O O O O O O O O O O Hf O O O O O O O O O O O Hf Hf Hf O Hf O O Hf O O O O Hf O Hf O Hf O O O O O Dy O O O Dy Ta O Dy Dy O O Ta O O O Dy O Dy O O", "tags": "0101000010011010010001010111010000100011110111101101010110111110100100111122112212211212121122221111122122211221212221111222122111121211122221211111111111111111111111", "positions_angstrom": [[2.121, 7.28, 5.052], [6.547, 8.475, 9.742], [10.264, 1.556, 7.788], [7.952, 2.486, 14.229], [2.691, 8.242, 7.542], [8.355, 8.876, 6.607], [4.831, 10.38, 5.936], [0.05, 10.174, 5.827], [7.026, 0.331, 12.269], [6.27, 8.581, 8.175], [0.687, 0.964, 6.564], [2.769, 9.034, 11.314], [1.431, 2.678, 9.789], [10.127, 7.461, 5.424], [10.273, 9.398, 12.769], [0.096, 8.623, 7.839], [5.405, 4.219, 6.202], [6.05, 5.476, 9.88], [1.073, 3.748, 7.392], [0.381, 2.865, 8.547], [3.674, 9.359, 5.358], [1.28, 5.475, 13.064], [3.021, 3.514, 5.529], [7.109, 4.221, 9.741], [0.8, 4.905, 5.069], [5.664, 3.228, 16.77], [2.433, 1.786, 18.058], [5.677, 1.094, 12.785], [0.868, 6.426, 5.636], [6.84, 6.928, 10.105], [1.425, 3.586, 5.817], [3.498, 0.993, 8.159], [4.831, 1.484, 5.462], [4.603, 10.494, 7.529], [8.456, 3.498, 11.831], [6.742, 6.724, 6.445], [9.913, 8.779, 6.377], [4.023, 2.496, 7.761], [3.412, 0.564, 9.704], [0.972, 4.524, 11.755], [7.783, 9.435, 10.193], [5.048, 5.317, 11.092], [6.857, 8.356, 6.689], [2.18, 6.678, 12.309], [0.266, 8.312, 11.686], [9.579, 3.546, 9.285], [8.018, 1.607, 10.156], [1.055, 6.288, 7.255], [1.716, 7.784, 11.232], [8.3, 3.243, 10.229], [1.317, 7.613, 8.145], [8.142, 0.259, 11.044], [0.813, 2.128, 5.414], [9.524, 0.069, 11.861], [2.126, 0.716, 7.306], [4.328, 0.43, 12.101], [7.214, 3.652, 16.909], [6.137, 9.443, 5.693], [2.422, 4.798, 14.061], [1.557, 7.288, 9.702], [3.941, 9.998, 10.787], [3.209, 3.117, 11.823], [6.963, 4.964, 13.495], [5.452, 5.758, 6.816], [7.422, 3.474, 13.097], [3.242, 7.932, 6.024], [4.287, 6.706, 6.209], [5.211, 9.097, 10.436], [4.372, 2.923, 6.218], [5.309, 5.519, 8.422], [1.684, 3.111, 11.369], [9.138, 8.778, 13.739], [5.504, 0.56, 14.281], [8.006, 5.853, 18.141], [2.53, 3.393, 21.926], [4.28, 4.808, 22.412], [4.201, 5.935, 18.453], [9.471, 3.16, 19.762], [4.28, 10.055, 22.426], [6.034, 5.92, 22.132], [6.125, 8.325, 19.812], [9.529, 3.39, 21.93], [0.78, 4.805, 22.412], [2.549, 8.42, 19.854], [2.408, 9.778, 18.331], [2.53, 0.668, 22.13], [9.556, 8.359, 19.852], [4.279, 8.681, 23.898], [0.808, 0.548, 18.722], [7.776, 3.432, 23.885], [4.203, 0.373, 18.354], [4.32, 1.96, 19.837], [9.531, 2.139, 23.514], [2.529, 8.641, 21.942], [4.276, 3.436, 23.883], [0.781, 10.053, 22.426], [0.488, 3.102, 15.257], [7.861, 7.236, 19.875], [2.427, 7.0, 18.328], [0.803, 5.847, 18.764], [4.316, 7.3, 19.985], [7.782, 4.805, 22.416], [0.78, 6.239, 23.943], [4.225, 8.064, 14.175], [4.28, 0.996, 23.942], [6.027, 3.395, 21.928], [6.028, 8.643, 21.942], [0.786, 4.517, 20.281], [7.708, 4.491, 20.083], [0.781, 0.995, 23.944], [0.783, 3.434, 23.883], [9.784, 0.771, 14.948], [2.53, 7.386, 23.522], [4.206, 4.569, 20.276], [7.786, 6.239, 23.946], [9.53, 0.662, 22.135], [6.032, 0.668, 22.132], [0.801, 7.257, 20.233], [9.683, 4.432, 18.22], [5.938, 2.7, 12.591], [8.274, 6.028, 16.253], [9.531, 5.918, 22.128], [9.528, 8.639, 21.941], [4.28, 6.24, 23.942], [5.929, 3.227, 19.847], [7.779, 10.053, 22.428], [6.03, 2.143, 23.513], [0.803, 9.809, 20.33], [2.566, 3.122, 19.73], [7.569, 1.995, 19.666], [5.322, 1.744, 17.347], [2.531, 2.144, 23.512], [4.217, 9.81, 20.213], [2.529, 5.92, 22.127], [0.815, 2.033, 20.089], [7.757, 0.752, 16.58], [7.896, 0.372, 18.482], [7.78, 0.994, 23.948], [9.532, 7.386, 23.522], [0.78, 8.681, 23.898], [6.032, 7.388, 23.523], [2.389, 4.472, 18.112], [7.775, 8.68, 23.899], [6.831, 8.249, 15.223], [4.238, 9.548, 16.392], [6.086, 6.855, 18.212], [2.57, 3.534, 15.973], [0.832, 2.066, 12.339], [4.283, 6.346, 16.436], [9.661, 1.773, 18.2], [8.424, 6.617, 14.288], [0.746, 1.556, 14.139], [1.112, 10.05, 13.516], [8.98, 2.668, 16.19], [4.434, 4.499, 12.915], [2.472, 1.454, 14.94], [9.633, 9.759, 18.362], [5.045, 7.946, 15.794], [7.843, 9.731, 20.308], [5.19, 4.135, 18.104], [4.735, 3.567, 15.488], [3.429, 10.091, 14.247], [6.085, 9.809, 18.414], [7.717, 10.337, 14.681], [10.429, 5.957, 13.76], [9.732, 6.994, 18.257]]}, "structure_after_r2SCAN": {"cell_angstrom": [10.5, 10.5, 29.0], "elements": "O Si O O O O Si O O O Si O O O Si O O Si O Si O Si O O O Si O Si Si O Si Si O O O O Si O O O O O Si O O O O O Si Si Si Si O O O O O O O O Si O O Si Si Si O O Si O Si O O Hf O Hf Hf Hf Hf O Hf O Hf Hf O O Hf O Hf O Hf O Hf O O Hf O O O Hf O Hf O O O O O O O O O O Hf O O O O O O O O O O O Hf Hf Hf O Hf O O Hf O O O O Hf O Hf O Hf O O O O O Dy O O O Dy Ta O Dy Dy O O Ta O O O Dy O Dy O O", "tags": "0101000010011010010001010111010000100011110111101101010110111110100100111122112212211212121122221111122122211221212221111222122111121211122221211111111111111111111111", "positions_angstrom": [[2.121, 7.28, 5.052], [6.514, 8.463, 9.741], [10.264, 1.556, 7.788], [7.802, 2.512, 14.1], [2.691, 8.242, 7.542], [8.355, 8.876, 6.607], [4.831, 10.38, 5.936], [0.05, 10.174, 5.827], [6.932, 0.376, 12.185], [6.27, 8.581, 8.175], [0.687, 0.964, 6.564], [2.722, 9.03, 11.346], [1.422, 2.658, 9.776], [10.127, 7.461, 5.424], [10.161, 9.403, 12.646], [0.096, 8.623, 7.839], [5.405, 4.219, 6.202], [6.019, 5.48, 9.881], [1.073, 3.748, 7.392], [0.381, 2.865, 8.547], [3.674, 9.359, 5.358], [1.146, 5.47, 12.996], [3.021, 3.514, 5.529], [7.083, 4.24, 9.706], [0.8, 4.905, 5.069], [5.458, 3.251, 16.526], [2.126, 1.817, 17.775], [5.578, 1.136, 12.708], [0.868, 6.426, 5.636], [6.818, 6.926, 10.127], [1.425, 3.586, 5.817], [3.498, 0.993, 8.159], [4.831, 1.484, 5.462], [4.603, 10.494, 7.529], [8.414, 3.485, 11.76], [6.742, 6.724, 6.445], [9.913, 8.779, 6.377], [4.023, 2.496, 7.761], [3.356, 0.523, 9.677], [0.905, 4.534, 11.666], [7.74, 9.435, 10.179], [4.984, 5.328, 11.059], [6.857, 8.356, 6.689], [2.037, 6.714, 12.318], [0.174, 8.36, 11.532], [9.568, 3.557, 9.252], [7.954, 1.621, 10.059], [1.055, 6.288, 7.255], [1.645, 7.8, 11.207], [8.269, 3.249, 10.159], [1.317, 7.613, 8.145], [8.063, 0.297, 10.978], [0.813, 2.128, 5.414], [9.444, 0.131, 11.8], [2.126, 0.716, 7.306], [4.254, 0.438, 12.027], [6.983, 3.664, 16.86], [6.137, 9.443, 5.693], [2.27, 4.785, 13.984], [1.577, 7.272, 9.689], [3.891, 9.966, 10.755], [3.15, 3.117, 11.822], [6.84, 4.982, 13.32], [5.452, 5.758, 6.816], [7.302, 3.49, 12.95], [3.242, 7.932, 6.024], [4.287, 6.706, 6.209], [5.16, 9.064, 10.417], [4.372, 2.923, 6.218], [5.309, 5.519, 8.422], [1.634, 3.113, 11.35], [9.006, 8.772, 13.573], [5.39, 0.582, 14.192], [7.654, 5.812, 17.83], [2.18, 3.385, 21.608], [3.93, 4.799, 22.094], [3.827, 5.962, 18.107], [9.144, 3.174, 19.484], [3.929, 10.046, 22.107], [5.684, 5.911, 21.813], [5.785, 8.358, 19.491], [9.178, 3.381, 21.612], [0.429, 4.796, 22.094], [2.194, 8.422, 19.53], [2.08, 9.8, 18.027], [2.179, 0.659, 21.811], [9.19, 8.346, 19.53], [3.928, 8.672, 23.579], [0.478, 0.558, 18.428], [7.426, 3.424, 23.566], [3.881, 0.384, 18.082], [3.983, 1.967, 19.575], [9.18, 2.13, 23.195], [2.179, 8.633, 21.624], [3.926, 3.427, 23.564], [0.431, 10.045, 22.107], [0.375, 3.075, 15.137], [7.472, 7.224, 19.541], [2.061, 7.027, 18.003], [0.452, 5.854, 18.444], [3.992, 7.316, 19.629], [7.432, 4.797, 22.097], [0.429, 6.231, 23.624], [4.286, 8.05, 14.013], [3.93, 0.988, 23.624], [5.677, 3.387, 21.61], [5.677, 8.634, 21.624], [0.438, 4.522, 19.97], [7.37, 4.508, 19.764], [0.43, 0.987, 23.625], [0.432, 3.425, 23.564], [9.649, 0.76, 14.918], [2.18, 7.378, 23.203], [3.873, 4.573, 19.964], [7.435, 6.231, 23.627], [9.179, 0.654, 21.816], [5.682, 0.659, 21.813], [0.446, 7.253, 19.912], [9.381, 4.419, 17.912], [5.838, 2.728, 12.446], [8.007, 5.887, 15.954], [9.181, 5.909, 21.809], [9.178, 8.63, 21.622], [3.93, 6.232, 23.623], [5.592, 3.22, 19.519], [7.428, 10.044, 22.109], [5.68, 2.135, 23.194], [0.46, 9.796, 20.008], [2.239, 3.132, 19.449], [7.249, 1.998, 19.456], [5.05, 1.814, 17.172], [2.18, 2.135, 23.193], [3.873, 9.812, 19.902], [2.178, 5.911, 21.808], [0.5, 2.025, 19.807], [7.472, 0.888, 16.354], [7.579, 0.423, 18.222], [7.43, 0.986, 23.629], [9.181, 7.377, 23.203], [0.43, 8.672, 23.579], [5.682, 7.38, 23.204], [2.081, 4.5, 17.843], [7.425, 8.671, 23.58], [6.749, 8.295, 15.168], [4.013, 9.487, 16.203], [5.74, 7.008, 17.743], [2.442, 3.491, 15.812], [0.761, 2.074, 12.292], [3.956, 6.321, 16.116], [9.332, 1.78, 17.978], [8.26, 6.638, 14.056], [0.63, 1.496, 14.071], [0.981, 10.008, 13.44], [8.802, 2.762, 16.01], [4.334, 4.54, 12.902], [2.354, 1.375, 14.843], [9.291, 9.765, 18.063], [4.957, 7.913, 15.716], [7.506, 9.71, 20.005], [4.848, 4.194, 17.776], [4.635, 3.56, 15.178], [3.334, 10.005, 14.066], [5.771, 9.873, 18.143], [7.588, 10.33, 14.544], [10.27, 5.935, 13.657], [9.359, 6.979, 17.953]]}, "notes_on_the_results": {"known_limit": "Where our DFT code holds a lanthanide's 4f shell in the core, it uses pslibrary's PAW files with an added f projector. That projector was set by agreement with VASP, so a repeat in VASP isn't wholly independent. "}, "run_times": ["melt and quench of 2 cells with the learned potential PET-MAD, 64 runs (166 atoms): 2,088 to 6,981 s each on 4 vCPUs (AMD EPYC, Intel Xeon).", "r²SCAN relaxation in our DFT code, 127 runs (166 atoms): 126 to 1,321 s each on 16 vCPUs (AMD EPYC, Intel Xeon).", "HSE06 single point in our DFT code, 4 runs (166 atoms): 553 to 970 s each on 16 vCPUs (AMD EPYC, Intel Xeon)."]}